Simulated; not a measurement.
{"step": "hfac* + HCOOH* → Hhfac* + HCOO*", "abbreviations": {"Hhfac": "hexafluoroacetylacetone (enol), C5H2O2F6", "hfac": "hexafluoroacetylacetonate, C5HO2F6"}, "face": "Rh(211)", "about": "Part of a network of reactions for the thermal atomic layer deposition of Rh on itself. The slab was cut from the crystal at rev-vdW-DF2's lattice (a = 3.811 Å), and is 8.4 Å thick, with its lowest 50% of atoms held. It has (111) terraces three atoms wide, between (100) steps. In rev-vdW-DF2's tests of this slab with Cl, CO and an adatom, a finer k-mesh than the energies' moved an energy of adsorption by up to 0.02 eV (1.3%), a wider cell (where the site was the same) by 0.006 eV (0.4%), and more held layers by 0.03 eV (1.7%), where the percentages are of those energies' mean size. The clean slab has no moment in rev-vdW-DF2, but r²SCAN+rVV10 has a magnetic state that is 2 meV an atom lower, which isn't used.", "method": "Plane-wave PAW DFT in our DFT code. rev-vdW-DF2 made the structures and vibrations, from starts that learned potentials proposed, and r²SCAN+rVV10, optB88-vdW and RPBE are single points on those structures. optB88-vdW is close kin to rev-vdW-DF2, so their agreement shows little, and RPBE has no dispersion, so it binds large fragments too weakly. A star marks what is adsorbed. Each fragment is alone in its cell on a clean face, where a film that grows is crowded and rough. Energies are electronic, with no zero-point energy unless they say so. The slab is Rh120, with its lowest 60 atoms held, in a cell of 1.78 nm² by 25 Å, with a dipole correction. Its k-mesh is 2×2 shifted for structures and 2×2 shifted for energies, which are extrapolated from a Gaussian smearing of 0.2 eV. Each energy had a search for lower electronic states. rev-vdW-DF2's also tested for a magnet, and the other methods have spin only where it found one. Wavenumbers are with the slab held still, so by the reduced mass the stretch of a bond to one of its atoms is too low, by up to about half where that atom is much the lighter. Reactants and products are each at their lowest found, and apart, from runs that aren't among those timed here. Atoms count as bonded within 1.22 times the sum of their covalent radii plus 0.1 Å, and hollows of different stacking aren't told apart.", "search": "The learned potential PET-MAD began 18 scans and 40 guesses with the bonds half made, and refined the lowest, which it also tried at 24 other places. Another learned potential climbed from 32 copies of the lowest tops. DFT tried 2 of the lowest paths, and a lower one may exist. Moves between sites and conformers are taken to be faster than the step. One calculator jumped between all these structures, which is the likely cause of any warning on its trajectory's energy.", "known_errors": ["Against 15 barriers of small molecules on Ru, Rh, Ir and NiAl, derived from measurements (three are those of functionals that match molecular beams, one of them RPBE), the mean absolute error was 0.41 eV (46% of the mean size) in rev-vdW-DF2, 0.50 (55%) in r²SCAN+rVV10, 0.35 (39%) in optB88-vdW and 0.16 (18%) in RPBE. On average rev-vdW-DF2 put the 7 from the gas 0.56 eV (77%) too low, the 5 splittings on the surface 0.29 eV (31%) too low and the 3 recombinations 0.28 eV (22%) too high. In rev-vdW-DF2, 29 differences between them of over 0.2 eV (0.87 on average) were 58% off, and 86% had the right sign. So rev-vdW-DF2 missed our pass mark (0.2 eV and 25%, with differences under 50% off and 85% right in sign). RPBE met it. Trends between faces are barely tested. No measured case had a halogen, a precursor or a large ligand, or was on Mo or a silicide.", "A random 162 steps were searched again on PET-MAD alone, about three times as hard and from another seed. In rev-vdW-DF2 its top was over 0.1 eV lower (about 14% of a typical barrier) in 24, and that much higher in 11. Only 10 of the lower ones were converged saddles that lead to the products, and those were at most 0.5 eV lower.", "As a test of the program alone, VASP made r²SCAN+rVV10 single points on the same structures for 1099 steps of smaller fragments without spin. Its barriers differed from our DFT code's by a mean 0.004 eV (0.6% of their mean size), and by at most 0.03."], "outcome": "The top is a saddle that was converged on DFT's forces, with a negative curvature along its mode. DFT relaxations from its two sides gave the structures before and after it. Those could stop at 0.05 eV/Å, so either may be a shelf and no true minimum.", "top_above_the_reactants_eV": {"rev-vdW-DF2": 0.12, "r²SCAN+rVV10": 0.14, "optB88-vdW": 0.04, "RPBE": -0.21, "range": "0.35 eV, 275% of their mean size (0.10 eV without RPBE)"}, "reaction_energy_eV": {"rev-vdW-DF2": -0.68, "r²SCAN+rVV10": -0.71, "optB88-vdW": -0.71, "RPBE": -0.98, "range": "0.30 eV, 39% of their mean size (0.03 eV without RPBE)", "signs": "agree"}, "rates": {"about": "By transition-state theory, at kT/h over the highest in free energy of the top and the two sides, with no tunnelling, diffusion or count of equivalent paths. Where two fragments meet, a constant is per site, and is to be multiplied by both coverages. The adsorbate's atoms vibrate harmonically on a rigid slab, with imaginary modes and those under 50 cm⁻¹ raised to that, which understates the entropy of what is loosely bound.", "°C": [200, 300, 400], "forward": {"rev-vdW-DF2_zero_point_change_to_the_top_eV": 0.01, "rev-vdW-DF2_prefactor_over_the_top_at_300_°C_per_s": "1.1e+12", "log10_rate_constant_per_s": {"rev-vdW-DF2": [10.7, 10.9, 11.1], "r²SCAN+rVV10": [10.5, 10.8, 11.0], "optB88-vdW": [11.6, 11.7, 11.7], "RPBE": [13.0, 13.1, 13.1], "range": [2.5, 2.3, 2.1], "range_without_RPBE": [1.1, 0.9, 0.7]}}, "backward": {"rev-vdW-DF2_zero_point_change_to_the_top_eV": -0.04, "rev-vdW-DF2_prefactor_over_the_top_at_300_°C_per_s": "4.1e+12", "log10_rate_constant_per_s": {"rev-vdW-DF2": [4.5, 5.9, 6.9], "r²SCAN+rVV10": [4.0, 5.5, 6.6], "optB88-vdW": [5.0, 6.3, 7.3], "RPBE": [3.6, 5.4, 6.7], "range": [1.4, 0.9, 0.7], "range_without_RPBE": [1.0, 0.8, 0.7]}}}, "in_rev-vdW-DF2": {"apart": {"hfac*": "O to 2 Rh (×2); C to 1 Rh (×3)", "HCOOH*": "O to 1 Rh", "HCOO*": "O to 1 Rh (×2)", "Hhfac*": "O to 1 Rh; C to 1 Rh (×3)"}, "along_the_path": {"before": {"eV_against_the_top_on_the_structures_mesh": -0.19, "parting_O18–H19_Å": 1.03, "forming_O1–H19_Å": 1.56, "bonded": "O to 1 Rh (×3); C to 1 Rh (×3)"}, "top": {"eV_against_the_top_on_the_structures_mesh": 0.0, "parting_O18–H19_Å": 1.59, "forming_O1–H19_Å": 1.02, "bonded": "O to 1 Rh (×3); C to 1 Rh (×3)"}, "after": {"eV_against_the_top_on_the_structures_mesh": -0.21, "parting_O18–H19_Å": 2.51, "forming_O1–H19_Å": 0.98, "bonded": "C to 1 Rh (×3); O to 1 Rh (×3)"}}, "at_the_top": {"bonds_to_the_slab_Å": {"O1–Rh(s)": [2.28], "C2–Rh(s)": [2.1], "C3–Rh(s)": [2.12], "C5–Rh(s)": [2.25], "O6–Rh(s)": [2.07], "O15–Rh(s)": [2.05]}, "own_bonds_Å": {"O1–C2": 1.41, "C2–C3": 1.44, "C3–C5": 1.47, "C5–O6": 1.3, "C5–C7": 1.54, "C7–F8": 1.36, "C7–F9": 1.34, "C7–F10": 1.36, "C2–C11": 1.53, "C11–F12": 1.36, "C11–F13": 1.36, "C11–F14": 1.34, "O15–C16": 1.28, "C16–O18": 1.25}, "bader_charge_e": -1.13, "bader_charges_e": {"O1": -1.06, "C2": 0.43, "C3": -0.08, "C5": 0.7, "O6": -0.99, "C7": 1.74, "F8": -0.61, "F9": -0.64, "F10": -0.65, "C11": 1.77, "F12": -0.61, "F13": -0.63, "F14": -0.64, "O15": -1.08, "C16": 1.59, "O18": -1.18}, "work_function_eV": {"clean": 5.14, "with_it": 5.34}, "d_band_centre_of_the_bonded_atoms_when_clean_eV": -1.6, "largest_move_of_a_slab_atom_Å": 0.11, "wavenumbers_cm-1": "26i 32 36 50 55 62 72 83 96 104 135 164 183 195 213 243 248 283 306 347 368 378 407 415 443 484 501 534 553 607 632 669 692 718 754 802 826 855 982 989 1032 1055 1061 1085 1107 1147 1180 1203 1270 1313 1322 1356 1407 1531 2801 2896 3053", "structure_Å": "O1 0.00 0.00 2.17; C2 -0.08 -1.40 2.01; C3 1.21 -2.04 2.03; H4 2.05 -1.36 2.20; C5 1.54 -3.47 2.06; O6 0.69 -4.45 2.11; C7 2.96 -3.77 2.58; F8 2.94 -3.70 3.94; F9 3.38 -5.01 2.25; F10 3.89 -2.88 2.15; C11 -1.36 -1.96 2.63; F12 -1.26 -1.96 3.99; F13 -2.42 -1.16 2.32; F14 -1.68 -3.20 2.25; O15 -0.80 3.69 2.07; C16 -1.41 2.84 2.82; H17 -1.53 3.20 3.86; O18 -1.86 1.72 2.50; H19 -0.87 0.47 2.42; Rh(s) 0.00 0.79 0.03; Rh(s) 0.50 -1.82 0.04; Rh(s) 1.10 -4.45 0.08; Rh(s) -0.57 3.45 0.05"}}, "notes": ["Whatever has over nine atoms other than H is in a wider cell than the rest. Each energy is taken against its own cell's clean slab.", "In RPBE the top lies below the reactants or the products, so the barrier is only the rise to the higher of those."], "run_times": ["a search for a fragment's poses with the learned potential PET-MAD (134 atoms): 1,360 s on 16 vCPUs (AMD EPYC).", "a search for a step's saddles with the learned potential PET-MAD (139 atoms): 3,513 s on 16 vCPUs (Intel Xeon).", "rev-vdW-DF2 search for a saddle and its ends in our DFT code, with the learned potential PET-MAD choosing the steps (139 atoms): 17,877 s on 16 vCPUs (Intel Xeon).", "rev-vdW-DF2 relaxation of a slab in our DFT code (120 atoms): 124 s on 16 vCPUs (AMD EPYC).", "rev-vdW-DF2 single point on a slab in our DFT code, with a search for lower electronic states, 3 runs (120 to 139 atoms): 351 to 678 s each on 16 vCPUs (AMD EPYC, Intel Xeon).", "r²SCAN+rVV10 single point on a slab in our DFT code, with a search for lower electronic states, 2 runs (120 to 139 atoms): 295 to 402 s each on 16 vCPUs (AMD EPYC).", "optB88-vdW single point on a slab in our DFT code, with a search for lower electronic states, 2 runs (120 to 139 atoms): 85 to 102 s each on 16 vCPUs (AMD EPYC).", "RPBE single point on a slab in our DFT code, with a search for lower electronic states, 2 runs (120 to 139 atoms): 99 to 174 s each on 16 vCPUs (AMD EPYC, Intel Xeon).", "searches for saddles and their ends with a learned potential, and not DFT (139 atoms): 44 s on one shared H100.", "rev-vdW-DF2 force constants of an adsorbate by finite differences in our DFT code, 4 runs (139 atoms): 1,475 to 4,173 s each on 16 vCPUs (AMD EPYC, Intel Xeon)."]}